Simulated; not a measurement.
{"formula": "AgCdBr3", "space_group": "P2_1/m", "property": "relaxed structure and formation energy", "method": {"name": "r²SCAN+rVV10", "program": "dft"}, "notes": ["The hull is built from a list of measured and predicted phases of these elements, in the same method. Most of those were relaxed by a learned potential and then loosely by DFT, which in a few left the potential's cell as it was.", "In our tests the cohesive energies of 22 transition metals missed by 0.4 eV per atom on average, and a compound carries its elements' errors in proportion.", "A label such as Br1 counts that element's sites, in the structure's order.", "The formation energy is relative to fcc Ag, hcp Cd and solid Br₂.", "Our list of phases has no other structure of this formula, so none was compared.", "r²SCAN+rVV10 puts Cu's and Ag's filled d levels too high, so such a compound's gap is typically 1 to 2 eV too narrow, and can close."], "caution": "Some of these results are doubtful; see the notes after them.", "values": {"formation_energy_eV_per_atom": -0.773, "energy_above_hull_meV_per_atom": 30, "cohesive_energy_eV_per_atom": 2.56, "band_gap_eV": 1.93, "gap_is_direct": false, "least_direct_gap_eV": 2.04, "density_g_per_cm3": 5.64, "volume_Å3_per_atom": 27.1, "magnetic_order": "none", "dimensions_of_bonding": 3, "is_polar": false, "nearest_neighbours_Å": {"Cd–Br": 2.72, "Ag–Br": 2.77}, "neighbours": {"Ag": "6 Br at 2.77 to 3.08 Å [AgBr₆ octahedron, uneven bonds, angles 82 to 98°]", "Cd": "6 Br at 2.72 to 2.84 Å [CdBr₆ octahedron]", "Br1": "1 Cd at 2.72 Å and 3 Ag (2 at 2.77 and 1 at 2.82 Å)", "Br2": "3 Ag (1 at 2.79 and 2 at 3.08 Å) and 2 Cd at 2.84 Å", "Br3": "3 Cd (1 at 2.75 and 2 at 2.79 Å)"}, "shortest_distances_of_other_pairs_Å": {"Ag–Cd": 3.58, "Ag–Ag": 3.67, "Cd–Cd": 3.98}, "lowest_mixture_of_other_formulas": [{"formula": "CdBr2", "space_group": "P6_3mc", "share_of_atoms": 0.6, "formation_energy_eV_per_atom": -1.048, "structure_is_from": "the Materials Project"}, {"formula": "AgBr", "space_group": "Fm-3m", "share_of_atoms": 0.4, "formation_energy_eV_per_atom": -0.436, "structure_is_from": "the Materials Project"}], "energy_above_that_mixture_meV_per_atom": 30}, "structure": {"cell": {"a": 6.867, "b": 4.06, "c": 9.881, "beta": 100.33}, "sites": [["Ag", "2e", 0.2118, 0.25, 0.4717], ["Cd", "2e", 0.3626, 0.25, 0.8376], ["Br", "2e", -0.0095, 0.25, 0.6858], ["Br", "2e", 0.5366, 0.25, 0.3382], ["Br", "2e", 0.7374, 0.25, -0.0067]], "relaxed_in": "r²SCAN+rVV10", "before_relaxation": {"source": "a calculated one from the Alexandria database", "space_group": "P2_1/m", "cell": {"a": 7.563, "b": 4.191, "c": 9.913, "beta": 93.79}, "sites": [["Ag", "2e", 0.1261, 0.25, 0.3635], ["Cd", "2e", 0.4124, 0.25, 0.8328], ["Br", "2e", 0.0985, 0.25, 0.6616], ["Br", "2e", 0.4656, 0.25, 0.3267], ["Br", "2e", 0.7211, 0.25, 0.0067]]}}, "notes_on_the_results": {"notes": ["DFT reaches this structure both by itself and after a learned potential has taken the relaxation's first steps. No distortion of lower symmetry was looked for, except any that an order of spins or orbitals brings, so the crystal may be unstable against one.", "The crystal's relaxation moved far from the starting structure.", "Through its 6 Br, Ag shares a face with 1 Cd, edges with 6 Ag, and corners with 6 Cd. Through its 6 Br, Cd shares a face with 1 Ag, edges with 4 Cd, and corners with 6 Ag.", "No moments survive from a start with parallel spins.", "The band gap is indirect, from the zone-boundary point k = (0.5, 0, 0) to Γ. The least direct gap lies at Γ. Here k is in the reciprocal axes of the conventional cell."], "on_the_method": {"known_error": "On compounds with a large volume per atom in our tests, it missed measured formation enthalpies by 0.06 eV per atom and volumes by 1.7% on average. Its competing phases and elements may have used any of our builds. Put on one zero, their energies agreed within 0.13 meV per atom in nine of ten, but about one magnetic run in fifty ended in another state."}}, "run_times": {"relaxation_and_ground_state": ["The learned potential PET-MAD, first guess at the structure, which DFT may not use (10 atoms): 9 s on 4 vCPUs (AMD EPYC).", "r²SCAN+rVV10 single point, 2 runs (10 atoms, 36 k-points, spin-polarised): 18 to 26 s each on 4 vCPUs (Intel Xeon).", "r²SCAN+rVV10 single point (10 atoms, 144 k-points): 9 s on 16 vCPUs (Intel Xeon).", "r²SCAN+rVV10 relaxation, 2 runs (10 atoms, 36 k-points): 6 s (2 steps) and 15 s (11 steps) on 16 vCPUs (Intel Xeon).", "r²SCAN+rVV10 relaxation, 2 runs (10 atoms, 24 k-points): 8 s (2 steps) and 47 s (10 steps) on 4 vCPUs (Intel Xeon).", "r²SCAN+rVV10 single point with band energies (10 atoms, 36 k-points, bands at 99 k-points): 10 s on 16 vCPUs (Intel Xeon).", "r²SCAN+rVV10 single point with band energies (10 atoms, 36 k-points, bands at 22 k-points): 11 s on 4 vCPUs (Intel Xeon).", "Together these used 19 vCPU-minutes."]}}